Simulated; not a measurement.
{"formula": "CsSrRhO3", "space_group": "C2/m", "property": "magnetic ground state among collinear orders", "method": {"name": "r²SCAN", "program": "dft", "known_error": "On oxides and halides that come out as metals without a U in our tests, it told rightly whether a magnet has a net moment or is an antiferromagnet in 25 of 44, and gave moments to 32 of 38 that have no magnetic order. Its competing phases and elements may have used any of our builds. Put on one zero, their energies agreed within 0.13 meV per atom in nine of ten, but about one magnetic run in fifty ended in another state."}, "notes": ["The moments are spins alone, and a site's is that within a sphere whose radius is about 0.4 of its atom's shortest bond. That holds only a third to three quarters of a 4d or 5d ion's spin.", "A label such as O1 counts that element's sites, in the structure's order.", "Without a U, r²SCAN can turn an insulating oxide or halide with moments into a metal.", "r²SCAN can give a metal moments that are too large, or that the real one lacks, and can choose the wrong order."], "caution": "Some of these results are doubtful; see the notes after them.", "structure": {"cell": {"a": 13.633, "b": 3.962, "c": 8.323, "beta": 105.27}, "sites": [["Cs", "4i", 0.1428, 0, 0.0647], ["Sr", "4i", 0.152, 0, 0.573], ["Rh", "4i", 0.4928, 0, 0.7023], ["O", "4i", 0.0067, 0, 0.3053], ["O", "4i", 0.345, 0, 0.6266], ["O", "4i", 0.3619, 0, 0.2368]], "relaxed_in": "r²SCAN", "starting_structure": "a calculated one from the Alexandria database"}, "values": {"magnetic_order": "antiferromagnetic", "kind_of_order_is_decided_in_this_method": true, "net_moment_μB_per_formula_unit": 0.0, "site_moments_μB": {"Rh": [0.98, -0.98], "O1": [0.23, -0.23], "O2": [0.2, -0.2], "O3": [0.24, -0.24]}, "list_of_orders": [{"order": "the ground state's order (spins opposed in all of the Rh–Rh pairs at 3.46 Å, none at 3.97 Å, all at 4.89 Å and none at 6.87 Å)", "energy_meV_per_magnetic_atom": -13.6}, {"order": "spins opposed in all of the Rh–Rh pairs at 3.46 Å, none at 3.97 Å, none at 4.89 Å and none at 6.87 Å", "energy_meV_per_magnetic_atom": -13.0}, {"order": "spins opposed in all of the Rh–Rh pairs at 3.46 Å, none at 3.97 Å, all at 4.89 Å and all at 6.87 Å", "energy_meV_per_magnetic_atom": -4.8}, {"order": "spins opposed in all of the Rh–Rh pairs at 3.46 Å, none at 3.97 Å, none at 4.89 Å and all at 6.87 Å", "energy_meV_per_magnetic_atom": -4.0}, {"order": "parallel spins", "energy_meV_per_magnetic_atom": 0}, {"order": "spins opposed in none of the Rh–Rh pairs at 3.46 Å, all at 3.97 Å, none at 4.89 Å and half at 6.87 Å", "energy_meV_per_magnetic_atom": 62}]}, "ground_state": {"method": "r²SCAN", "program": "dft", "energy_above_hull_meV_per_atom": 43}, "notes_on_the_results": {"notes": ["By their coarse meshes of k-points, the list's energies can be several meV off.", "Spins are opposed in all of the Rh–Rh pairs at 3.42 Å and in none at 3.96 Å. The spins form alternating (011) layers, 1.8 Å apart. The pairs that O bridges at over 140° are Rh–O–Rh at 3.96 Å (176°), all parallel.", "This is the lowest state found from 13 collinear starts. The list's distances and energies, per Rh, are from rougher runs with fewer k-points, on the structure relaxed from parallel spins. With the two compared states relaxed and with the full k-points, this state lies 12.9 meV per Rh below parallel spins. The list leaves out further states, from −0.3 up.", "The ground state leaves out spin–orbit coupling, which is strong on Rh, and can change or remove the moments, and with them the order and any gap."]}}